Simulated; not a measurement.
{"property": "hyperfine couplings of a paramagnetic defect, as ESR and ENDOR would see them", "host": "wurtzite GaN", "formula": "GaN", "defect": "Mn on a site of Ga", "symbol": "Mn_Ga", "charge": 2, "spin_S": "1", "method": "Every coupling is calculated by DFT, and not measured, in the plane-wave PAW program VASP 6.6.1 (a patched build), with the tensors as in Szász, Hornos, Marsman and Gali (Phys. Rev. B 88, 075202). Each is under its method's name: the screened hybrid HSE06; DD-PBE0, an unscreened hybrid with a share of 1/ε∞ = 0.184 of exact exchange (with ε∞ from r²SCAN in our DFT code); the meta-GGA r²SCAN; or the GGA PBEsol. With less exact exchange a trapped carrier tends to spread further. The cell has 156 sites, on r²SCAN's lattice from our DFT code, with the Γ point alone, a cutoff of 405 eV and the PAW files Ga_d_GW, Mn_pv and N. The starting structure and the spin came from an earlier search over sites, shapes and spins, in r²SCAN and HSE06 in our DFT code. HSE06 relaxed it at that spin, aiming at forces under 0.05 eV/Å. Each method was then made self-consistent at that one structure and spin, from HSE06's orbitals. To show the one k-point's error, which is probably smaller in the hybrids, PBEsol was also run on a 2×2×2 Monkhorst–Pack mesh. The contact term includes VASP's perturbative term for the core's polarisation at Mn and N, which VASP finds with a GGA's potential in every method. It leaves out the frozen core's polarisation at Ga. No zero-field splitting is given, since this method can't give one for spins on heavier atoms or on separate anions. The calculation is scalar-relativistic, with no spin–orbit coupling, and so has no g shift and no orbital term. It has no vibrations either. Nuclear spins, moments and abundances are from EasySpin's table, after Stone (IAEA INDC(NDS)-0658 and 0650).", "lab_check": "For transition-metal guests' own nuclei, the method missed its check against 28 measured couplings: HSE06's median error in a coupling's size was 39%, with 8 within 30%. DD-PBE0's was 39%, r²SCAN's 51% and PBEsol's 48%. Even the 16 d³ and d⁵ ions of V to Fe, which have little orbital moment, were all too small in size in HSE06, by 30 to 57%. The 5 d⁷ and d⁸ ions of Co, Ni and Cu, whose orbital term is left out, were all too large, by 15 to 216%. For nuclei other than transition-metal guests' own, the method passed its check against 73 measured couplings of 45 centres: HSE06's median error in a coupling's size was 7%, with 65 within 30%. DD-PBE0's was 7%, r²SCAN's 10% and PBEsol's 19%. HSE06's median error in 16 measured quadrupole couplings' sizes was 8%, and 58 of 71 centres had the point group of their source's model. Signs weren't checked, and many of the measured values were read from abstracts or from others' tables. Another 8 measured centres have no finished calculation.", "known_error": "In tests in HSE06 on a few centres, the largest coupling of the atom with the most spin changed by up to 7% in a cell twice as large (5 centres, in SiC, AlN, Si₃N₄ and HfO₂), by up to 3% with a higher cutoff and finer grids (9 centres), and by under 1% when relaxed further (10). In the first two of those tests, weaker couplings changed by up to 11% and 6%. All of those were at the Γ point. For five more centres in smaller cells of InGaZnO₄, In₂O₃ and ZnO, three of them at a mean-value point, the higher cutoff and finer grids changed none by over 4%. In narrower gaps the spin reaches further, and the errors are larger: for Se⁺ in Si, in PBEsol, 512 sites on a mesh changed the nearest Si's coupling by about 20%, and a weaker one by over a factor of two. Each PAW file was tested on a few small radicals or free ions, against all-electron X2C in PySCF in the same functional, with the coupling's operator by our own code. Each isotope below has VASP's error in a for the worst test with s-like spin, and for the worst with pure p or d spin, whose a comes from polarisation alone, where there was such a test. Those errors are percentages of the all-electron HSE06 value, and a positive one lies on the side away from zero. With p or d spin, much of r²SCAN's and PBEsol's difference from HSE06 in a is this error in the core's treatment, so b and the atoms' spins compare the functionals more fairly. The field gradients weren't tested in that way. Quadrupole couplings of B, Zn, Ga, Ge and In may be somewhat off. Searching 61 defects again, with three times the random moves, found a lower state at 7 of their 183 stable charges (4%).", "definitions": "Couplings are for H = S·A·I, with the state's whole spin S, and include the sign of the isotope's magnetic moment. The isotropic part a is the contact term. The axial part b is half of the dipolar principal value of largest size, so an axial tensor has a + 2b along its axis and a − b across it. At g = 2, 28.0 MHz splits a line by 1 mT. Vzz is the electric field gradient's principal value of largest size, and η is |Vxx − Vyy|/|Vzz|. In the methods other than HSE06, b and Vzz are from the principal values whose axes lie nearest to HSE06's. An atom's spin is the net spin, in electrons, of all the space that is nearer to it than to any other atom, so a vacancy's is shared among its neighbours. The parts by angular momentum are those within its PAW sphere, which misses much of a diffuse orbital and can take in some of a neighbour's. Places are in Å from the defect's middle. They and the axes are in the Cartesian frame of the primitive cell below. A small v is a vacancy.", "notes": ["Spin lies in the d shell of Mn. Except in high-spin d⁵ and octahedral d³, the missing orbital term can change its couplings by up to a factor of three, or even their sign."], "structure_in_HSE06": {"in_words": "One Mn lies on a 4-fold site of Ga, with 4 N at 1.81 Å.", "atoms_as_element_x_y_z_spin": ["Mn 0.00 0.00 0.00 2.26", "N 0.00 1.71 -0.59 -0.08", "N -1.48 -0.86 -0.59 -0.08", "N 1.48 -0.86 -0.59 -0.08", "N 0.00 0.00 1.81 -0.07"]}, "spin_on_all_atoms_by_element": {"HSE06": {"Ga": 0.1, "Mn": 2.26, "N": -0.36}, "DD-PBE0": {"Ga": 0.1, "Mn": 2.1, "N": -0.21}, "r²SCAN": {"Ga": 0.12, "Mn": 1.99, "N": -0.11}, "PBEsol": {"Ga": 0.13, "Mn": 1.78, "N": 0.09}, "PBEsol on the mesh": {"Ga": 0.13, "Mn": 1.76, "N": 0.11}}, "isotopes": {"⁵⁵Mn": {"I": "5/2", "γ/2π_MHz/T": 10.529, "Q_barn": 0.33, "natural_abundance_percent": 100.0, "tests_on_radicals": {"with pure d spin": {"all_electron_a_in_HSE06_MHz": -291, "VASP's_error_percent": {"HSE06": -9, "r²SCAN": 13, "PBEsol": 0}}}}, "⁶⁹Ga": {"I": "3/2", "γ/2π_MHz/T": 10.248, "Q_barn": 0.171, "natural_abundance_percent": 60.108, "tests_on_radicals": {"with s-like spin": {"all_electron_a_in_HSE06_MHz": 1783, "VASP's_error_percent": {"HSE06": -1, "r²SCAN": -3, "PBEsol": 0}}, "with pure p spin": {"all_electron_a_in_HSE06_MHz": -310, "VASP's_error_percent": {"HSE06": 22, "r²SCAN": 31, "PBEsol": 5}}, "VASP's_error_in_b_in_HSE06_percent": -2}}, "¹⁴N": {"I": "1", "γ/2π_MHz/T": 3.078, "Q_barn": 0.02044, "natural_abundance_percent": 99.632, "tests_on_radicals": {"with s-like spin": {"all_electron_a_in_HSE06_MHz": 127, "VASP's_error_percent": {"HSE06": 2, "r²SCAN": 13, "PBEsol": 5}}, "with pure p spin": {"all_electron_a_in_HSE06_MHz": 26.2, "VASP's_error_percent": {"HSE06": 6, "r²SCAN": 67, "PBEsol": 22}}, "VASP's_error_in_b_in_HSE06_percent": 3}}}, "about_the_shells": "No symmetry was imposed on the runs. The approximate point group has those of the crystal's operations that keep the nearby atoms within 0.07 Å (0.2 Å in a flexible network, if its bonds match), and the main spins and their couplings within 15%, in HSE06 or on a mesh if one was run. Spins and tensors are averaged over it, since the supercell and its k-point often have less symmetry than the defect. Where they split like nuclei by more than that, the group found is too low. A shell is the nuclei of one element that lie about as far from the defect's middle and whose principal values match within about 5% of the largest, by symmetry or by chance. Its values are their mean, and its place, neighbours and axis are those of one of them. Only the defect's own atoms, those with the most spin and the most strongly coupled are given, and none that lies nearly as close to the defect's image in the next cell. The values are for one frozen structure, whose spin can be gathered on fewer atoms than ESR finds. A real centre that hops or tunnels between like distortions shows their average, and one on another of the host's sites may differ.", "approximate_point_group": "C3v", "shells": [{"nucleus": "⁵⁵Mn", "count": 1, "role": "the defect's own and the one with the most spin in HSE06", "place_Å": "0.00 0.00 0.00", "neighbours": "4 N at 1.81 Å", "spin_on_each_atom": {"HSE06": 2.256, "DD-PBE0": 2.102, "r²SCAN": 1.989, "PBEsol": 1.781, "PBEsol on the mesh": 1.764}, "spin_in_its_sphere_in_HSE06": {"s": 0.017, "p": -0.01, "d": 2.22}, "isotropic_a_MHz": {"HSE06": -70.7, "DD-PBE0": -77.5, "r²SCAN": -57.0, "PBEsol": -84.8, "PBEsol on the mesh": -84.0}, "core's_part_of_a_in_HSE06_MHz": -279, "axial_b_MHz": {"HSE06": 2.42, "DD-PBE0": 2.58, "r²SCAN": 2.42, "PBEsol": 2.82, "PBEsol on the mesh": 2.7}, "principal_values_in_HSE06_MHz": [-73.1, -73.1, -65.8], "axis_of_b_in_HSE06": "0.00 0.00 1.00", "quadrupole_coupling_eQVzz/h_MHz": {"HSE06": 3.72, "DD-PBE0": 3.64, "r²SCAN": 4.08, "PBEsol": 3.46, "PBEsol on the mesh": 3.67}, "η_in_HSE06": 0.0}, {"nucleus": "⁶⁹Ga", "count": 9, "place_Å": "1.58 -0.91 -2.64", "from_the_nearest_atom_with_the_most_spin_Å": 3.21, "neighbours": "4 N at 1.92 to 2.05 Å", "spin_on_each_atom": {"HSE06": 0.008, "DD-PBE0": 0.008, "r²SCAN": 0.009, "PBEsol": 0.01, "PBEsol on the mesh": 0.01}, "spin_in_its_sphere_in_HSE06": {"s": 0.003, "p": 0.006}, "isotropic_a_MHz": {"HSE06": 26.2, "DD-PBE0": 24.1, "r²SCAN": 26.6, "PBEsol": 24.7, "PBEsol on the mesh": 24.3}, "axial_b_MHz": {"HSE06": 1.77, "DD-PBE0": 1.95, "r²SCAN": 2.12, "PBEsol": 2.43, "PBEsol on the mesh": 2.43}, "principal_values_in_HSE06_MHz": [29.7, 24.5, 24.3], "axis_of_b_in_HSE06": "-0.20 0.12 0.97", "quadrupole_coupling_eQVzz/h_MHz": {"HSE06": 30.7, "DD-PBE0": 30.5, "r²SCAN": 29.4, "PBEsol": 29.1, "PBEsol on the mesh": 29.1}, "η_in_HSE06": 0.08}, {"nucleus": "⁶⁹Ga", "count": 3, "place_Å": "1.63 -0.94 2.59", "from_the_nearest_atom_with_the_most_spin_Å": 3.21, "neighbours": "4 N at 1.93 to 2.04 Å", "spin_on_each_atom": {"HSE06": 0.007, "DD-PBE0": 0.008, "r²SCAN": 0.009, "PBEsol": 0.01, "PBEsol on the mesh": 0.009}, "spin_in_its_sphere_in_HSE06": {"s": 0.003, "p": 0.005}, "isotropic_a_MHz": {"HSE06": 21.7, "DD-PBE0": 19.1, "r²SCAN": 21.2, "PBEsol": 18.3, "PBEsol on the mesh": 18.3}, "axial_b_MHz": {"HSE06": 1.72, "DD-PBE0": 1.9, "r²SCAN": 2.07, "PBEsol": 2.4, "PBEsol on the mesh": 2.34}, "principal_values_in_HSE06_MHz": [25.1, 20.0, 19.9], "axis_of_b_in_HSE06": "0.76 -0.44 0.49", "quadrupole_coupling_eQVzz/h_MHz": {"HSE06": 29.2, "DD-PBE0": 29.1, "r²SCAN": 28.0, "PBEsol": 27.9, "PBEsol on the mesh": 28.0}, "η_in_HSE06": 0.16}, {"nucleus": "¹⁴N", "count": 4, "place_Å": "0.00 0.00 1.81", "from_the_nearest_atom_with_the_most_spin_Å": 1.81, "neighbours": "1 Mn at 1.81 Å and 3 Ga at 2.04 Å", "spin_on_each_atom": {"HSE06": -0.077, "DD-PBE0": -0.045, "r²SCAN": -0.021, "PBEsol": 0.014, "PBEsol on the mesh": 0.015}, "spin_in_its_sphere_in_HSE06": {"s": -0.004, "p": -0.068}, "isotropic_a_MHz": {"HSE06": -3.33, "DD-PBE0": -2.53, "r²SCAN": -1.39, "PBEsol": -1.36, "PBEsol on the mesh": -1.41}, "core's_part_of_a_in_HSE06_MHz": 2.41, "axial_b_MHz": {"HSE06": -2.53, "DD-PBE0": -2.07, "r²SCAN": -1.64, "PBEsol": -1.26, "PBEsol on the mesh": -1.29}, "principal_values_in_HSE06_MHz": [-8.39, -0.88, -0.71], "axis_of_b_in_HSE06": "0.00 0.00 1.00", "quadrupole_coupling_eQVzz/h_MHz": {"HSE06": 1.32, "DD-PBE0": 1.17, "r²SCAN": 0.98, "PBEsol": 0.66, "PBEsol on the mesh": 0.68}, "η_in_HSE06": 0.07}, {"nucleus": "⁶⁹Ga", "count": 3, "place_Å": "-4.79 2.77 0.01", "from_the_nearest_atom_with_the_most_spin_Å": 5.53, "neighbours": "4 N at 1.94 to 1.96 Å", "spin_on_each_atom": {"HSE06": 0.0, "DD-PBE0": 0.0, "r²SCAN": 0.001, "PBEsol": 0.001, "PBEsol on the mesh": 0.001}, "isotropic_a_MHz": {"HSE06": 2.02, "DD-PBE0": 1.89, "r²SCAN": 2.22, "PBEsol": 2.39, "PBEsol on the mesh": 1.54}, "axial_b_MHz": {"HSE06": 0.12, "DD-PBE0": 0.14, "r²SCAN": 0.14, "PBEsol": 0.19, "PBEsol on the mesh": 0.21}, "principal_values_in_HSE06_MHz": [2.27, 1.91, 1.88], "axis_of_b_in_HSE06": "0.86 -0.50 -0.05", "quadrupole_coupling_eQVzz/h_MHz": {"HSE06": 5.84, "DD-PBE0": 5.81, "r²SCAN": 5.65, "PBEsol": 5.64, "PBEsol on the mesh": 5.56}, "η_in_HSE06": 0.63}, {"nucleus": "⁶⁹Ga", "count": 6, "place_Å": "-1.60 2.76 -5.18", "from_the_nearest_atom_with_the_most_spin_Å": 6.08, "neighbours": "4 N at 1.94 to 1.97 Å", "spin_on_each_atom": {"HSE06": 0.0, "DD-PBE0": 0.0, "r²SCAN": 0.0, "PBEsol": 0.0, "PBEsol on the mesh": 0.0}, "isotropic_a_MHz": {"HSE06": 1.41, "DD-PBE0": 1.15, "r²SCAN": 1.41, "PBEsol": 1.22, "PBEsol on the mesh": 1.07}, "axial_b_MHz": {"HSE06": 0.07, "DD-PBE0": 0.07, "r²SCAN": 0.08, "PBEsol": 0.11, "PBEsol on the mesh": 0.12}, "principal_values_in_HSE06_MHz": [1.55, 1.36, 1.34], "axis_of_b_in_HSE06": "0.24 -0.50 0.83", "quadrupole_coupling_eQVzz/h_MHz": {"HSE06": 6.79, "DD-PBE0": 6.74, "r²SCAN": 6.65, "PBEsol": 6.45, "PBEsol on the mesh": 6.46}, "η_in_HSE06": 0.1}, {"nucleus": "⁶⁹Ga", "count": 3, "place_Å": "-4.77 -2.76 0.02", "from_the_nearest_atom_with_the_most_spin_Å": 5.51, "neighbours": "4 N at 1.94 to 1.95 Å", "spin_on_each_atom": {"HSE06": 0.0, "DD-PBE0": 0.0, "r²SCAN": 0.0, "PBEsol": 0.0, "PBEsol on the mesh": 0.0}, "isotropic_a_MHz": {"HSE06": 1.02, "DD-PBE0": 0.77, "r²SCAN": 1.03, "PBEsol": 0.67, "PBEsol on the mesh": 0.51}, "axial_b_MHz": {"HSE06": 0.1, "DD-PBE0": 0.1, "r²SCAN": 0.1, "PBEsol": 0.1, "PBEsol on the mesh": 0.1}, "principal_values_in_HSE06_MHz": [1.22, 0.93, 0.93], "axis_of_b_in_HSE06": "0.87 0.50 -0.05", "quadrupole_coupling_eQVzz/h_MHz": {"HSE06": -2.72, "DD-PBE0": -2.67, "r²SCAN": -2.58, "PBEsol": -2.43, "PBEsol on the mesh": -2.46}, "η_in_HSE06": 0.48}, {"nucleus": "⁶⁹Ga", "count": 6, "place_Å": "-3.19 -3.68 2.61", "from_the_nearest_atom_with_the_most_spin_Å": 5.53, "neighbours": "4 N at 1.94 to 1.96 Å", "spin_on_each_atom": {"HSE06": 0.0, "DD-PBE0": 0.0, "r²SCAN": 0.0, "PBEsol": 0.001, "PBEsol on the mesh": 0.001}, "isotropic_a_MHz": {"HSE06": 0.89, "DD-PBE0": 0.72, "r²SCAN": 0.91, "PBEsol": 0.93, "PBEsol on the mesh": 0.8}, "axial_b_MHz": {"HSE06": 0.14, "DD-PBE0": 0.15, "r²SCAN": 0.16, "PBEsol": 0.21, "PBEsol on the mesh": 0.21}, "principal_values_in_HSE06_MHz": [1.17, 0.78, 0.71], "axis_of_b_in_HSE06": "0.72 0.53 -0.45", "quadrupole_coupling_eQVzz/h_MHz": {"HSE06": 4.98, "DD-PBE0": 4.96, "r²SCAN": 4.8, "PBEsol": 4.82, "PBEsol on the mesh": 4.74}, "η_in_HSE06": 0.58}], "agreement_between_methods": {"about": "Each is against HSE06. The overlap is 1 − Σ|s − s′|/Σ(|s| + |s′|) over all atoms, and is 1 where their spins are the same. The counts and the mean are over the shells above that have a principal value of 5 MHz or more in HSE06, and the mean is of the changes' sizes, in the principal value whose axis lies nearest to that of HSE06's largest.", "DD-PBE0": {"overlap_of_the_atoms'_spins": 0.94, "shells_with_the_same_sign_of_a": "4 of 4", "same_strongest_shell": true, "mean_change_in_the_largest_principal_value_percent": 11}, "r²SCAN": {"overlap_of_the_atoms'_spins": 0.89, "shells_with_the_same_sign_of_a": "4 of 4", "same_strongest_shell": true, "mean_change_in_the_largest_principal_value_percent": 17}, "PBEsol": {"overlap_of_the_atoms'_spins": 0.8, "shells_with_the_same_sign_of_a": "4 of 4", "same_strongest_shell": true, "mean_change_in_the_largest_principal_value_percent": 21}}, "host_crystal": {"space_group": "P6_3mc", "primitive_cell_Å": ["3.1839 0.0000 0.0000", "-1.5920 2.7574 0.0000", "0.0000 0.0000 5.1846"], "supercell_matrix": [[3, -1, 1], [-2, -3, 2], [1, -2, -2]], "nearest_image_Å": 12.6}, "run_times": ["a rough start in PBEsol or PBEsol+U, an HSE06 relaxation, and the couplings in HSE06 and then in the three other methods, and in PBEsol on a mesh, in VASP (156 atoms): 9,523 s on 32 vCPUs (AMD EPYC)."]}